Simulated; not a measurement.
{"material": "W(110) on Sn-ended Ti₂SnC(0001) (211 MAX structure)", "family": "metal films on conducting carbides and nitrides", "design": {"metal": "W(110)", "substrate": "Ti2SnC(0001):Sn"}, "interface": "W(110) on Sn-ended Ti₂SnC(0001) (211 MAX structure)", "metal_structure": "bcc", "model": "A clean film on a clean face, at 0 K. It is strained to a common cell with at least six of its atoms to a layer, and never to a smaller one or a multiple of that, even where the two lattices match, so it usually meets the face at many different sites. The work of adhesion is the work to part them, or twice the metal's surface energy if that is less. The contact angle follows from it by the Young–Dupré equation.", "method": "r²SCAN+rVV10 with PAW at 450 eV, in the DFT code. The learned potential PET-MAD searched for the face's reconstruction and the film's placing, and DFT relaxed the lowest that it found, with the ceramic's lower half held and the film's outer layers rigid. There is no dipole correction. Each material's crystal and surface energy, and an insulator's band edges, were calculated once beforehand, and aren't among this design's timed runs.", "check_against_measurements": {"summary": "The work of adhesion was compared with published wetting, mostly read at second hand (Samsonov 1980, Xiao 1996, Nicholas 1998, Frage 2002, and others). Nearly all is of liquid drops, whose works were divided by 0.78, the median ratio of the liquids' measured tensions to the calculated surface energies. Only six pairs on these crystals were scored, too few for a verdict. Changes between Ag, Cu, Co and Ni on TiN were 0.89 J/m² off, against 1.68 for predicting none. The one change of substrate was 2.7 J/m² off, against a single doubtful angle for Co on ZrN, so the least change is supported only for a change of metal. On TiN and TiC, Ag, Cu, Co and Sn came out 0.5 to 1.2 J/m² too high. Pairs that reacted in the laboratory or were disputed were left out, though some are allowed here, such as Co on TiC. The angle was not scored, and the height is unchecked. Those six are all on the rock salt structure. Two that were found later, Cu on Mo₂C and Ag on Ti₂SnC, were missed by 0.1 and 0.2 J/m². The second was calculated to wet fully, so its value is just twice silver's surface energy. The other structures are unchecked, as are films of Sb, Bi and compounds.", "properties": {"work of adhesion": {"bar": "missed, with an error in a change of 1.30 J/m² where at most 0.45 was allowed, on 4 independent changes where 8 were needed", "least_change_taken_as_resolved": "1.5 J/m²"}}}, "warnings": ["This face's ending names its highest atoms, or an ionic crystal's highest cation, which needn't make up its whole outer plane."], "work_of_adhesion_J_per_m2": 3.52, "work_to_part_J_per_m2": 3.52, "work_to_part_before_sides_relax_J_per_m2": 3.71, "work_to_part_by_PET_MAD_J_per_m2": 2.89, "given_back_as_sides_relax_J_per_m2": {"film": 0.07, "ceramic": 0.12}, "contact_angle_degrees": 96, "metal_surface_energy_J_per_m2": 3.91, "ceramic_surface_energy_mean_of_both_faces_J_per_m2": 2.21, "first_layer_above_highest_ceramic_atom_angstrom": 2.36, "first_layer_to_nearest_ceramic_atom": {"W–Ti": {"least_angstrom": 4.77, "mean_angstrom": 4.98, "film_atoms": 6, "film_atoms_near_the_least": 6, "near_means_within_angstrom": 0.35}, "W–C": {"least_angstrom": 5.9, "mean_angstrom": 6.05, "film_atoms": 6, "film_atoms_near_the_least": 6, "near_means_within_angstrom": 0.35}, "W–Sn": {"least_angstrom": 2.71, "mean_angstrom": 2.77, "film_atoms": 6, "film_atoms_near_the_least": 6, "near_means_within_angstrom": 0.35}}, "in_the_top_angstrom_of_a_cell_of_the_bare_face": "1 Sn", "area_angstrom2": 43.1, "film_principal_strains": [0.019, -0.0016], "angle_as_laid_between_film_shortest_in_plane_bond_and_face_shortest_repeat_degrees": 19.1, "k_mesh": [5, 3, 1], "crystals": ["Ti₂SnC is indexed in P63/mmc, with a = 3.156 Å, c = 13.692 Å, as DFT relaxed it. It started from the Materials Project's entry mp-3871, which PET-MAD relaxed first."], "structure_relaxed_by_PET_MAD": {"cell_angstrom": [[0.0, 5.467, 0.0], [-7.89, 2.733, 0.0], [0.0, 0.0, 31.633]], "elements": ["Ti", "Ti", "Ti", "Ti", "Ti", "C", "C", "C", "C", "C", "Ti", "Ti", "Ti", "Ti", "Ti", "Sn", "Sn", "Sn", "Sn", "Sn", "Ti", "Ti", "Ti", "Ti", "Ti", "C", "C", "C", "C", "C", "Ti", "Ti", "Ti", "Ti", "Ti", "Sn", "Sn", "Sn", "Sn", "Sn", "W", "W", "W", "W", "W", "W", "W", "W", "W", "W", "W", "W", "W", "W", "W", "W", "W", "W", "W", "W", "W", "W", "W", "W"], "positions_angstrom": [[-4.734, 4.556, 5.5], [-6.312, 7.289, 5.5], [-7.89, 4.556, 5.5], [-1.578, 4.556, 5.5], [-3.156, 1.822, 5.5], [-4.734, 2.733, 6.545], [-6.312, 5.467, 6.545], [-7.89, 2.733, 6.545], [-1.578, 2.733, 6.545], [-3.156, 5.467, 6.545], [-3.156, 3.645, 7.696], [-4.734, 6.378, 7.696], [-6.312, 3.645, 7.696], [-7.89, 6.378, 7.696], [-1.578, 0.912, 7.696], [-4.734, 4.556, 10.012], [-6.312, 7.289, 10.012], [0.0, 1.822, 10.012], [-1.578, 4.556, 10.012], [-3.156, 1.822, 10.012], [-3.16, 3.643, 12.348], [-4.734, 6.376, 12.347], [-6.317, 3.645, 12.348], [-0.004, 3.648, 12.347], [-1.58, 0.913, 12.351], [-4.734, 2.729, 13.468], [-6.316, 5.465, 13.468], [-0.003, 5.47, 13.476], [-1.582, 2.738, 13.469], [-3.162, 5.46, 13.472], [-4.744, 4.546, 14.58], [-6.311, 7.286, 14.567], [-7.899, 4.572, 14.583], [-1.586, 4.558, 14.577], [-3.15, 1.814, 14.586], [-3.194, 3.582, 16.91], [-4.67, 6.332, 16.941], [-6.401, 3.616, 16.938], [-7.834, 6.446, 16.915], [-1.569, 0.898, 17.073], [-10.792, 12.771, 19.475], [-10.853, 10.038, 19.389], [-8.168, 10.903, 19.469], [-8.121, 8.169, 19.428], [-13.412, 11.857, 19.527], [-13.45, 14.566, 19.529], [-12.106, 13.673, 21.676], [-12.107, 10.926, 21.694], [-9.489, 11.835, 21.645], [-9.486, 9.107, 21.655], [-6.865, 10.01, 21.681], [-6.865, 7.286, 21.695], [-10.804, 12.747, 23.898], [-10.804, 10.014, 23.898], [-8.174, 10.925, 23.898], [-8.174, 8.191, 23.898], [-13.434, 11.836, 23.898], [-13.434, 14.569, 23.898], [-12.119, 13.658, 26.133], [-12.119, 10.925, 26.133], [-9.489, 11.836, 26.133], [-9.489, 9.102, 26.133], [-6.859, 10.014, 26.133], [-6.859, 7.28, 26.133]]}, "structure_relaxed_by_DFT": {"cell_angstrom": [[0.0, 5.467, 0.0], [-7.89, 2.733, 0.0], [0.0, 0.0, 31.633]], "elements": ["Ti", "Ti", "Ti", "Ti", "Ti", "C", "C", "C", "C", "C", "Ti", "Ti", "Ti", "Ti", "Ti", "Sn", "Sn", "Sn", "Sn", "Sn", "Ti", "Ti", "Ti", "Ti", "Ti", "C", "C", "C", "C", "C", "Ti", "Ti", "Ti", "Ti", "Ti", "Sn", "Sn", "Sn", "Sn", "Sn", "W", "W", "W", "W", "W", "W", "W", "W", "W", "W", "W", "W", "W", "W", "W", "W", "W", "W", "W", "W", "W", "W", "W", "W"], "positions_angstrom": [[-4.734, 4.556, 5.5], [-6.312, 7.289, 5.5], [-7.89, 4.556, 5.5], [-1.578, 4.556, 5.5], [-3.156, 1.822, 5.5], [-4.734, 2.733, 6.545], [-6.312, 5.467, 6.545], [-7.89, 2.733, 6.545], [-1.578, 2.733, 6.545], [-3.156, 5.467, 6.545], [-3.156, 3.645, 7.696], [-4.734, 6.378, 7.696], [-6.312, 3.645, 7.696], [-7.89, 6.378, 7.696], [-1.578, 0.912, 7.696], [-4.734, 4.556, 10.012], [-6.312, 7.289, 10.012], [0.0, 1.822, 10.012], [-1.578, 4.556, 10.012], [-3.156, 1.822, 10.012], [-3.173, 3.642, 12.328], [-4.741, 6.369, 12.325], [-6.332, 3.646, 12.325], [-0.02, 3.646, 12.322], [-1.594, 0.917, 12.331], [-4.746, 2.724, 13.433], [-6.333, 5.461, 13.439], [-0.017, 5.469, 13.457], [-1.599, 2.74, 13.446], [-3.177, 5.461, 13.454], [-4.762, 4.534, 14.539], [-6.317, 7.275, 14.513], [-7.916, 4.572, 14.548], [-1.602, 4.555, 14.539], [-3.167, 1.819, 14.553], [-3.2, 3.569, 16.843], [-4.679, 6.333, 16.866], [-6.397, 3.616, 16.865], [-7.811, 6.45, 16.854], [-1.576, 0.879, 17.022], [-10.774, 12.788, 19.378], [-10.84, 10.042, 19.32], [-8.16, 10.883, 19.382], [-8.099, 8.166, 19.351], [-13.39, 11.869, 19.432], [-13.439, 14.554, 19.433], [-12.098, 13.674, 21.581], [-12.088, 10.931, 21.584], [-9.47, 11.836, 21.552], [-9.473, 9.107, 21.56], [-6.844, 10.012, 21.587], [-6.851, 7.284, 21.591], [-10.787, 12.752, 23.797], [-10.787, 10.019, 23.797], [-8.157, 10.93, 23.797], [-8.157, 8.197, 23.797], [-13.417, 11.841, 23.797], [-13.417, 14.574, 23.797], [-12.102, 13.663, 26.032], [-12.102, 10.93, 26.032], [-9.472, 11.841, 26.032], [-9.472, 9.108, 26.032], [-6.842, 10.019, 26.032], [-6.842, 7.286, 26.032]]}, "run_times": ["search of a film's placings with PET-MAD (64 atoms): 34 s on 16 vCPUs (Intel Xeon).", "r²SCAN+rVV10 relaxation of a slab, 5 runs (24 to 64 atoms): 29 to 94 s each on 16 vCPUs (AMD EPYC)."]}